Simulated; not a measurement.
{"formula": "Tl2VBr4F2", "space_group": "I4/mmm", "property": "band gap", "method": {"name": "HSE06, without phonons or spin–orbit coupling, but for the values that name the coupling", "program": "dft", "known_error": "In our tests on 44 magnetic insulators of 3d metals, HSE06 missed the measured gap, mostly an edge of absorption, by 0.7 eV on average, and was usually too wide."}, "notes": ["Whether the gap is direct is judged in the zone of the magnetic cell, which is twice as large as the crystal's primitive cell and folds its bands.", "HSE06 can hold up moments and open a false gap in a compound that is really a metal, as many with one d electron or a mixed valence are.", "That is with the moments along c, and is only an estimate, since a magnet's band edges may be other states in the two methods.", "The remaining notes are on the crystal's structure and ground state.", "r²SCAN+U+rVV10 can choose the wrong magnetic order, or give one to a crystal that really has none.", "A U can give moments to a compound with one d electron that really has none, as it does the metal SrVO₃, and VO₂, whose ions really pair."], "values": {"band_gap_eV": 1.97, "gap_type": "indirect, but nearly direct", "least_direct_gap_eV": 1.99, "band_gap_with_spin_orbit_eV": 1.94, "sizes_of_the_largest_moments_within_atomic_spheres_μB": {"V": 0.75}}, "structure": {"cell": {"a": 7.404, "c": 8.545}, "sites": [["Tl", "4d", 0, 0.5, 0.25], ["V", "2a", 0, 0, 0], ["Br", "8h", 0.2416, 0.2416, 0], ["F", "4e", 0, 0, 0.206]], "relaxed_in": "r²SCAN+U+rVV10 (U = 1 eV on V)", "starting_structure": "a calculated one, made by putting other elements into a structure from the Materials Project or the Crystallography Open Database and relaxing it with the learned potential PET-OMat"}, "ground_state": {"method": "r²SCAN+U+rVV10", "program": "dft", "energy_above_hull_meV_per_atom": 51, "band_gap_eV": 1.05, "band_gap_with_spin_orbit_eV": 1.02, "magnetic_order": "antiferromagnetic"}, "notes_on_the_results": {"notes": ["The gap with spin–orbit coupling is HSE06's, less the 0.03 eV that the coupling takes from the gap in r²SCAN+U+rVV10 on this structure.", "The remaining notes are on the crystal's structure and ground state.", "The crystal's relaxation began in space group Fmmm with 9 atoms in the primitive cell, and ended within 0.03 Å of the higher symmetry of space group I4/mmm."]}, "run_times": {"this_property": ["HSE06 single point with band energies (18 atoms, 3×3×3 k-mesh, bands at 5 k-points, spin-polarised): 48 s on 16 vCPUs (Intel Xeon)."]}}